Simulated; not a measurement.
{"formula": "Ce3N4", "space_group": "R-3m", "property": "relaxed structure and formation energy", "method": {"name": "r²SCAN", "program": "dft", "known_error": "On compounds other than oxides and halides in our tests, it missed measured formation enthalpies by 0.06 eV per atom and volumes by 1.6% on average. Its competing phases and elements may have used any of our builds. Put on one zero, their energies agreed within 0.13 meV per atom in nine of ten, but about one magnetic run in fifty ended in another state."}, "notes": ["A learned potential took the relaxation's first steps, and DFT finished it. No distortion of lower symmetry was looked for, except any that an order of spins or orbitals brings, so the crystal may be unstable against one.", "The hull is built from a list of measured and predicted phases of these elements, in the same method. Most of those were relaxed by a learned potential and then loosely by DFT, which in a few left the potential's cell as it was.", "A label such as Ce1 counts that element's sites, in the structure's order.", "The formation energy is relative to fcc Ce and N₂ molecules.", "Our list of phases has no other structure of this formula, so none was compared.", "The gap in r²SCAN is typically 20 to 30% too narrow, by our tests."], "values": {"formation_energy_eV_per_atom": -1.583, "energy_above_hull_meV_per_atom": 0, "cohesive_energy_eV_per_atom": 6.02, "band_gap_eV": 1.1, "gap_is_direct": false, "least_direct_gap_eV": 1.28, "density_g_per_cm3": 7.36, "volume_Å3_per_atom": 15.35, "magnetic_order": "none", "dimensions_of_bonding": 3, "is_polar": false, "nearest_neighbours_Å": {"Ce–N": 2.24}, "neighbours": {"Ce1": "6 N at 2.46 Å and 12 Ce (6 at 3.65 and 6 at 3.75 Å) [CeN₆ octahedron, angles 81 to 99°]", "Ce2": "7 N (3 at 2.24, 1 at 2.40 and 3 at 2.80 Å) and 12 Ce (3 at 3.65, 3 at 3.67 and 6 at 3.75 Å)", "N1": "4 Ce (3 at 2.24 and 1 at 2.40 Å)", "N2": "6 Ce (3 at 2.46 and 3 at 2.80 Å)"}, "lowest_mixture_of_other_formulas": [{"formula": "CeN", "space_group": "Fm-3m", "share_of_atoms": 0.571, "formation_energy_eV_per_atom": -1.7, "structure_is_from": "the Materials Project"}, {"formula": "CeN2", "space_group": "C2/c", "share_of_atoms": 0.429, "formation_energy_eV_per_atom": -1.203, "structure_is_from": "Alexandria"}], "energy_above_that_mixture_meV_per_atom": -96}, "structure": {"cell": {"a": 3.749, "c": 26.481}, "sites": [["Ce", "3a", 0, 0, 0], ["Ce", "6c", 0, 0, 0.2225], ["N", "6c", 0, 0, 0.1319], ["N", "6c", 0, 0, 0.3772]], "relaxed_in": "r²SCAN", "before_relaxation": {"source": "a calculated one, made by putting other elements into a structure from the Materials Project or the Crystallography Open Database and relaxing it with the learned potential PET-OMat", "space_group": "R-3m", "cell": {"a": 3.762, "c": 26.543}, "sites": [["Ce", "3a", 0, 0, 0], ["Ce", "6c", 0, 0, 0.2227], ["N", "6c", 0, 0, 0.1321], ["N", "6c", 0, 0, 0.377]]}}, "notes_on_the_results": {"notes": ["Through its 6 N, Ce1 shares edges with 12 Ce, and corners with 6 Ce (Ce–N–Ce 169°). Through its 7 N, Ce2 shares edges with 12 Ce, and corners with 3 Ce.", "The relaxed crystal is itself among the listed phases, one built by analogy with a form of Th₃N₄.", "No moments survive from a start with parallel spins.", "The band gap is indirect, from a point near k = (0.33, 0.33, 0) to the zone-boundary point k = (0, 0, 1.5). The least direct gap lies at a point near k = (0.33, 0.33, 0). Here k is in the reciprocal axes of the conventional cell."]}, "run_times": {"relaxation_and_ground_state": ["r²SCAN single point, 2 runs (7 atoms): 6 s (100 k-points, spin-polarised) and 6 s (432 k-points) on 4 vCPUs (AMD EPYC).", "r²SCAN relaxation (7 atoms, 242 k-points, 6 steps): 13 s on 4 vCPUs (AMD EPYC).", "r²SCAN single point with band energies, 2 runs (7 atoms, 100 k-points): 6 s (bands at 15 k-points) and 10 s (bands at 82 k-points) on 4 vCPUs (AMD EPYC).", "Together these used 2.7 vCPU-minutes."]}}